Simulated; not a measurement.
{"formula": "ScHfRuCu", "space_group": "P4mm", "property": "Bader charges", "method": {"name": "r²SCAN, with Bader's analysis of the density", "program": "our DFT code", "known_error": "In our tests on over 100 crystals, our DFT code's and VASP's mean charges of an element differed by 0.01 e in the median, and by about 0.3 e at most, in perchlorates, where our DFT code's match a calculation with all the electrons."}, "notes": ["A Bader charge is not an oxidation state: in a salt it's usually smaller, and in an alloy it also counts how the atoms share the space.", "Our own script averages the atoms' charges, and gives any maximum of the density on a bond between two like atoms of a non-metal or metalloid to those atoms.", "Electrons between the atoms, as in an electride, count as an atom's unless the density has a maximum there.", "The values leave out spin–orbit coupling."], "structure": {"cell": {"a": 3.231, "c": 6.458}, "sites": [["Sc", "1a", 0, 0, 0], ["Hf", "1a", 0, 0, 0.4912], ["Ru", "1b", 0.5, 0.5, 0.2575], ["Cu", "1b", 0.5, 0.5, 0.7423]], "relaxed_in": "r²SCAN", "starting_structure": "a calculated one from the Alexandria database"}, "values": {"mean_charges_e": {"Sc": 1.52, "Hf": 1.5, "Ru": -1.75, "Cu": -1.27}, "mean_basin_volumes_Å3": {"Sc": 10.9, "Hf": 13.8, "Ru": 23.0, "Cu": 19.8}}, "ground_state": {"method": "r²SCAN", "program": "our DFT code", "energy_above_hull_meV_per_atom": 74, "magnetic_order": "none"}, "run_times": {"this_property": ["Our DFT code, r²SCAN single point with Bader charges (4 atoms, 3,150 k-points): 28 s on 4 vCPUs (AMD EPYC)."]}}